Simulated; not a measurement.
{"material": "amorphous Fe₆₀B₃₂Y₈", "nominal_atomic_percent": {"B": 32.0, "Fe": 60.0, "Y": 8.0}, "how_its_cells_were_made": "The learned potential PET-OMat-S 1.0 cooled 4 melts of about 100 atoms (starting temperature 2800 to 3200 K) at 78 to 88 K/ps, with its pressure corrected to DFT's, to 45% of their starting temperature, and then to 300 K in a few ps. VASP, in r²SCAN at one k-point, with collinear spin from a ferromagnetic start, then relaxed each glass's atoms and volume at 0 K. So fast a quench leaves more disorder than a real glass has, and the composition may really crystallise or unmix.", "cell": "Number 2 of 4. One cell's values scatter about the glass's.", "atoms_in_the_cell": {"B": 32, "Fe": 60, "Y": 8}, "structure": {"method": "A learned potential's quench, relaxed in r²SCAN by VASP.", "cubic_cell_side_angstrom": 10.347, "positions_angstrom": {"B": [[3.84, 10.02, 5.91], [8.06, 2.19, 1.17], [10.21, 8.54, 0.89], [10.12, 10.03, 3.91], [1.4, 0.25, 4.19], [2.24, 3.96, 9.73], [5.84, 4.97, 3.6], [5.26, 3.36, 2.99], [3.96, 6.99, 1.59], [9.41, 2.91, 1.98], [7.57, 9.77, 9.66], [3.69, 6.56, 8.61], [0.67, 1.84, 7.25], [5.53, 4.35, 6.97], [4.78, 4.08, 10.31], [1.6, 3.95, 3.55], [7.52, 7.86, 3.39], [5.85, 7.71, 6.67], [6.72, 8.53, 1.99], [9.14, 9.81, 0.18], [6.23, 8.93, 0.32], [9.23, 5.75, 7.81], [2.14, 4.5, 6.99], [6.63, 7.92, 5.02], [2.81, 0.72, 9.63], [5.95, 5.3, 10.18], [8.63, 4.4, 8.72], [3.04, 9.47, 9.04], [2.2, 5.41, 8.59], [3.58, 6.65, 4.74], [8.11, 4.13, 4.8], [3.1, 9.69, 0.44]], "Fe": [[2.3, 1.13, 5.77], [3.78, 4.74, 3.92], [1.04, 3.36, 1.61], [4.54, 9.1, 1.83], [1.05, 3.27, 5.66], [7.06, 0.24, 1.27], [1.03, 9.91, 10.22], [7.57, 6.05, 4.45], [2.99, 2.33, 3.76], [6.07, 3.58, 5.08], [8.6, 8.94, 4.9], [5.48, 7.01, 3.2], [3.5, 3.24, 1.5], [8.75, 9.39, 2.44], [2.01, 7.66, 8.69], [1.49, 0.1, 7.95], [10.03, 1.02, 1.31], [2.04, 7.81, 0.92], [6.53, 8.17, 8.74], [8.18, 7.98, 0.53], [2.5, 2.55, 7.91], [4.96, 1.2, 2.56], [2.8, 7.63, 3.21], [3.88, 0.6, 7.65], [4.23, 8.04, 9.98], [2.52, 1.01, 1.56], [7.7, 6.17, 9.3], [1.73, 5.5, 4.9], [9.67, 0.92, 8.87], [6.56, 3.87, 8.95], [10.26, 0.47, 5.82], [0.48, 1.94, 3.62], [0.82, 6.11, 7.25], [5.92, 7.0, 0.77], [3.29, 5.7, 0.04], [9.88, 4.14, 3.69], [1.21, 9.54, 2.43], [4.94, 1.34, 5.09], [3.3, 6.19, 6.68], [5.45, 2.31, 7.51], [4.57, 8.35, 5.14], [4.16, 8.51, 7.56], [7.81, 7.14, 6.63], [9.23, 2.96, 10.02], [3.38, 10.07, 3.84], [4.02, 4.38, 8.35], [5.59, 6.18, 8.06], [2.21, 5.52, 2.19], [6.15, 9.61, 3.7], [3.75, 3.52, 5.97], [7.49, 4.87, 6.85], [4.93, 5.09, 1.72], [9.6, 5.42, 5.7], [5.47, 5.95, 5.53], [0.37, 3.84, 8.15], [7.19, 1.58, 9.46], [1.32, 2.13, 9.95], [4.24, 2.27, 9.67], [5.15, 0.07, 9.66], [6.01, 2.67, 1.02]], "Y": [[0.18, 5.8, 10.24], [10.16, 7.07, 3.17], [6.75, 10.12, 6.79], [8.57, 2.51, 6.77], [1.59, 8.45, 5.75], [7.86, 1.64, 3.68], [7.75, 4.88, 1.82], [9.56, 8.49, 8.25]]}}, "density": {"method": "The volume that VASP's r²SCAN gave after the learned potential's quench.", "known_error": "Against 31 measured amorphous metals it was 3% high on average, and its root-mean-square error in a change was 9%.", "g_per_cm3": 6.61}}